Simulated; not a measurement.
{"formula": "BaZnAl", "space_group": "Cmcm", "property": "surface energy and work function", "of": {"face": "(0 1 0)", "termination": "Ba, with Zn at 1.45 Å beneath it as cut"}, "method": {"name": "r²SCAN+rVV10 on a slab", "program": "dft", "known_error": "In our r²SCAN tests, work functions were 0.2 eV too low on average and up to 0.7 (37 faces of 16 crystals), and five elements' mean surface energies within 21% of measurement; compounds' are untested."}, "notes": ["The surface stress is rough: in our test on one face of a metal, it went from 0.8 to 1.9 N/m with the mesh and the thickness.", "Layers, chains or molecules can stay where the learned potential left them, with forces under the limit, so the outer atoms' moves are unsure.", "The cut breaks no bond between nearest neighbours.", "The slab is bare and stoichiometric. A learned potential (PET-OMat) chose its cut and starting positions, from which r²SCAN+rVV10 relaxed it. A reconstruction may have been missed, and no other thickness was tried."], "caution": "Some of these results are doubtful; see the notes after them.", "structure": {"cell": {"a": 4.279, "b": 20.033, "c": 4.297}, "sites": [["Ba", "4c", 0, 0.1043, 0.25], ["Zn", "4c", 0, 0.3232, 0.25], ["Al", "4c", 0, 0.7501, 0.25]], "relaxed_in": "r²SCAN+rVV10", "starting_structure": "a calculated one from the Alexandria database", "slab": {"atoms": 12, "thickness_A": 20.0, "surface_cell": {"a": 4.28, "b": 4.3, "gamma": 90.0}}}, "values": {"surface_energy_J_per_m2": 0.22, "cleavage_energy_meV_per_A2": 27.5, "work_function_eV": 2.39, "tensile_surface_stress_averaged_over_directions_N_per_m": 0.0, "outer_atoms_move_out_from_slab_middle_A": {"Ba": -0.02}}, "ground_state": {"method": "r²SCAN+rVV10", "program": "dft", "energy_above_hull_meV_per_atom": 52, "magnetic_order": "none"}, "notes_on_the_results": {"notes": ["Those differ slightly, which adds to the error of any difference between the runs, and can by itself fail a check."]}, "run_times": {"this_property": ["The learned potential PET-OMat, first guess at the structure, which DFT may not use (6 atoms): 10 s on 4 vCPUs (AMD EPYC).", "The learned potential PET-OMat, screening and relaxations of candidate slabs (at most 112 atoms, 14 faces): 85 s on 16 vCPUs (Intel Xeon).", "r²SCAN+rVV10 relaxation in a fixed cell (12 atoms, 81 k-points, cell with vacuum, 4 steps): 17 s on 16 vCPUs (Intel Xeon).", "r²SCAN+rVV10 single point (12 atoms, 169 k-points, cell with vacuum): 25 s on 16 vCPUs (Intel Xeon).", "r²SCAN+rVV10 single point (6 atoms, 1,183 k-points): 19 s on 16 vCPUs (Intel Xeon).", "Together these used 40 vCPU-minutes."]}}